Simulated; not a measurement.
{"formula": "Co3Ni3Ir", "space_group": "P6_3/m", "property": "band gap", "method": {"name": "HSE06, without phonons or spin–orbit coupling", "program": "dft", "known_error": "In our tests HSE06 closed several narrow gaps, of up to 0.3 eV, and an optical one of 0.75 eV. A zero can also be false where the real crystal has a lower symmetry."}, "notes": ["The remaining notes are on the crystal's structure and ground state.", "r²SCAN puts the magnetic metals Cr, Fe and Co too low in energy beside many of their compounds, so one that has been made can seem unstable, most of all where that element is among its competing phases.", "The magnetic orders were compared without spin–orbit coupling, which is strong on Ir, and can change which is lowest.", "r²SCAN can give a metal moments that are too large, or that the real one lacks, and can choose the wrong order."], "structure": {"cell": {"a": 6.677, "c": 4.098}, "sites": [["Co", "6h", 0.4717, 0.0938, 0.25], ["Ni", "6h", 0.0424, 0.812, 0.25], ["Ir", "2c", "1/3", "2/3", 0.25]], "relaxed_in": "r²SCAN", "starting_structure": "a calculated one from the Alexandria database"}, "values": {"band_gap_eV": 0.0}, "ground_state": {"method": "r²SCAN", "program": "dft", "energy_above_hull_meV_per_atom": 30, "band_gap_eV": 0.0, "band_gap_with_spin_orbit_eV": 0.0, "magnetic_order": "ferromagnetic"}, "notes_on_the_results": {"notes": ["Neither spin has a gap at the Fermi level in HSE06."]}, "run_times": {"this_property": ["HSE06 single point with band energies (14 atoms, 112 k-points, bands at 13 k-points, spin-polarised): 93 s on 16 vCPUs (AMD EPYC).", "HSE06 single point (14 atoms, 112 k-points, spin-polarised): 47 s on 16 vCPUs (AMD EPYC).", "Together these used 37 vCPU-minutes."]}}